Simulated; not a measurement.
{"material": "amorphous Sb₂₁Te₇₉", "family": "selector and phase-change alloys", "design": {"base": "Te", "second": "Sb", "second_percent": 21, "third": null, "third_percent": 0, "fourth": null, "fourth_percent": 0}, "nominal_atomic_percent": {"Sb": 21.0, "Te": 79.0}, "method": "One cell of this glass, which learned potentials quenched from the melt and DFT then relaxed. One cell's values scatter about the glass's. The melts were cooled under a load, which was chosen to bring six trial glasses near their measured densities. So fast a quench leaves more disorder than a real glass has, and the composition may really crystallise or unmix. VASP then calculated the cells in r²SCAN+rVV10 at one k-point, without spin. A cell counts as relaxed if no force is over 0.15 eV/Å. A learned potential proposes how the ions follow a strain or a field, and directions in which it slides are pinned. That can leave one cell's modulus a fifth too high. The moduli are Voigt's averages, an upper bound. Neighbours are counted within 0.4 Å of the sum of their covalent radii but not across four-membered rings, and their means are over the atoms. The mean bond length averages each kind of bond's median. The formation energy is from the elements' crystals and molecules, whose runs had their own cutoff and k-meshes, with no correction. The electrons' responses are plain r²SCAN's. The spectrum is of independent electrons on a finer mesh, with the empty bands raised by HSE06's shift. Tauc's line is fitted where α is 100,000 to 400,000 per cm. The index is at 1550 nm, from that spectrum alone. The index leaves out the defects' absorption, below the Tauc gap or under 0.25 eV in r²SCAN. A nearly gapless cell's index can be a fifth from the others'.", "check_against_measurements": {"summary": "Against measurements on chalcogenide films and glasses, this method's mean error, and its root-mean-square error in a change, were: density 3% low and 4% (32 cases, and 1 with no value); Young's modulus 14% low and 20% (32 cases); index 7% high and 11% (18 cases); dielectric constant κ 4% high and 24% (8 cases, and 2 with no value); Tauc gap 22% low and 29% (27 cases). Over amorphous materials of all sorts, they were 1% high and 2% for 50 bond lengths, and 1% high and 13% for 53 coordination numbers. Between like materials the Tauc gap did no better than predicting no change. There were too few cases to judge dielectric constant κ. No formation energy or thermal conductivity was compared.", "properties": {"density": {"bar": "met", "least_change_taken_as_resolved": "10%"}, "Young's modulus": {"bar": "missed, with an error in a change of 20%, against a bar of 13% and 44% for predicting no change", "least_change_taken_as_resolved": "22%"}, "refractive index": {"bar": "missed, with an error in a change of 11%, against a bar of 3.5% and 22% for predicting no change", "least_change_taken_as_resolved": "13%"}, "mean bond length": {"bar": "missed, with an error in a change of 2.7% among films, against a bar of 2% and 22% for predicting no change", "least_change_taken_as_resolved": "4%"}, "mean coordination number": {"bar": "missed, with an error in a change of 13% (15% among films), against a bar of 10% and 69% for predicting no change", "least_change_taken_as_resolved": "17%"}}, "failed": {"Tauc gap, between like materials": "an error in a change of 29%, against a bar of 9% and 24% for predicting no change"}}, "atoms_in_the_cell": {"Sb": 20, "Te": 77}, "density_g_per_cm3": 5.909, "youngs_modulus_gpa": 21.482, "mean_coordination": 2.351, "mean_bond_length_angstrom": 2.89, "formation_energy_ev_per_atom": 0.054, "bulk_modulus_gpa": 17.907, "shear_modulus_gpa": 8.262, "failures": [], "structure_from_the_learned_potential": {"cubic_cell_side_angstrom": 14.902, "positions_angstrom": {"Sb": [[14.041, 4.939, 12.113], [8.529, 2.608, 2.595], [5.844, 2.928, 14.635], [12.753, 11.948, 6.473], [14.699, 10.86, 9.793], [13.632, 10.114, 0.46], [5.747, 8.265, 6.753], [12.212, 13.997, 0.613], [12.514, 3.271, 4.386], [8.398, 10.893, 7.878], [0.121, 12.383, 3.595], [9.384, 1.415, 13.384], [2.307, 3.15, 2.547], [3.099, 6.184, 14.596], [8.788, 3.165, 6.583], [0.038, 8.237, 6.174], [0.42, 4.169, 7.122], [13.683, 0.496, 9.539], [13.544, 6.035, 1.325], [4.373, 10.314, 1.62]], "Te": [[4.812, 4.736, 1.83], [5.82, 11.762, 11.003], [8.596, 3.916, 14.475], [1.86, 6.992, 11.953], [9.544, 8.247, 0.329], [8.084, 13.692, 9.922], [0.298, 12.47, 0.768], [10.163, 0.602, 9.102], [13.975, 9.774, 3.51], [6.584, 5.356, 8.481], [9.461, 14.901, 0.979], [6.267, 1.007, 1.828], [8.687, 8.617, 6.152], [9.542, 9.71, 11.925], [1.85, 8.181, 1.255], [2.498, 9.699, 12.828], [13.876, 1.555, 0.097], [7.826, 10.027, 3.564], [2.99, 1.934, 13.532], [6.41, 12.18, 13.727], [0.856, 13.482, 9.928], [3.666, 2.275, 4.968], [2.918, 0.759, 1.128], [5.259, 8.014, 3.919], [9.88, 6.349, 11.722], [5.602, 11.01, 7.344], [13.218, 14.854, 6.785], [3.705, 14.313, 7.934], [6.516, 13.727, 4.879], [7.204, 6.763, 1.047], [12.35, 5.976, 9.827], [0.611, 11.061, 6.991], [8.933, 6.029, 3.659], [12.584, 3.381, 7.587], [9.939, 1.313, 4.776], [9.368, 12.94, 6.106], [14.851, 1.374, 3.304], [3.678, 13.907, 4.34], [5.653, 8.033, 13.952], [8.858, 6.83, 9.076], [10.244, 11.77, 3.584], [3.436, 5.335, 6.441], [1.1, 1.313, 5.907], [11.008, 7.787, 2.634], [2.668, 6.709, 3.992], [3.835, 2.881, 10.21], [11.009, 11.219, 0.628], [7.148, 9.274, 10.505], [11.768, 11.977, 9.091], [3.899, 0.145, 10.604], [12.394, 13.842, 3.516], [13.171, 10.957, 12.52], [3.615, 12.213, 14.438], [6.681, 0.816, 12.6], [6.725, 2.981, 10.683], [2.658, 10.464, 10.176], [12.583, 6.888, 13.582], [6.608, 12.122, 2.09], [6.143, 5.55, 12.439], [12.132, 8.782, 6.413], [14.468, 5.509, 4.433], [10.75, 5.18, 5.866], [9.33, 12.561, 12.243], [6.34, 0.225, 7.414], [3.086, 11.169, 4.018], [4.32, 6.4, 10.392], [12.71, 13.697, 12.427], [12.183, 2.71, 12.491], [0.371, 0.111, 12.948], [0.711, 4.41, 14.902], [0.065, 6.743, 8.739], [11.829, 3.79, 1.595], [10.063, 3.032, 10.5], [0.707, 2.67, 9.686], [2.974, 7.781, 7.789], [6.865, 4.001, 4.69], [11.709, 9.001, 9.172]]}}, "structure_relaxed_by_dft": {"cubic_cell_side_angstrom": 15.104, "positions_angstrom": {"Sb": [[14.138, 4.864, 12.012], [8.003, 3.252, 2.835], [5.978, 3.071, 14.624], [12.536, 12.616, 6.733], [14.881, 11.114, 9.754], [13.59, 10.106, 0.222], [5.873, 8.573, 6.818], [12.327, 14.055, 0.66], [12.92, 3.348, 4.269], [8.545, 11.151, 8.104], [0.05, 12.371, 3.556], [9.519, 1.302, 13.714], [2.38, 3.176, 2.724], [3.145, 6.211, 14.799], [9.4, 2.999, 6.565], [0.03, 8.794, 6.091], [0.562, 4.372, 7.07], [13.996, 0.517, 9.93], [14.049, 6.05, 1.144], [4.43, 10.462, 1.568]], "Te": [[5.372, 4.741, 1.899], [5.682, 11.838, 11.12], [8.729, 3.83, 14.777], [1.975, 6.979, 12.297], [9.627, 8.409, 0.2], [7.936, 13.792, 9.92], [0.066, 12.426, 0.676], [10.217, 0.365, 9.162], [14.215, 9.723, 3.458], [6.665, 5.512, 8.704], [9.473, 14.903, 0.996], [6.186, 0.957, 1.562], [8.678, 8.66, 6.377], [9.588, 10.041, 12.088], [1.861, 8.191, 1.216], [2.427, 9.756, 12.978], [13.982, 1.512, 0.241], [7.956, 10.241, 3.683], [2.97, 1.743, 13.715], [6.306, 12.346, 13.8], [0.948, 13.677, 10.151], [3.644, 2.168, 5.089], [3.319, 0.804, 1.228], [5.482, 8.152, 3.984], [10.007, 6.509, 11.953], [5.788, 11.323, 7.389], [13.27, 0.295, 7.138], [3.807, 14.566, 8.02], [6.488, 13.986, 4.709], [7.166, 7.201, 1.164], [12.17, 5.957, 10.159], [0.57, 11.493, 6.99], [8.934, 5.966, 3.732], [12.937, 3.874, 7.83], [10.061, 1.576, 4.235], [9.62, 13.176, 6.227], [0.116, 1.31, 3.279], [3.736, 13.983, 4.377], [5.665, 8.163, 14.096], [8.954, 6.978, 9.303], [10.33, 11.872, 3.64], [3.598, 5.515, 6.517], [1.034, 1.249, 6.045], [10.956, 7.508, 2.45], [2.932, 6.823, 4.064], [4.057, 2.973, 10.442], [11.031, 11.305, 0.721], [7.212, 9.438, 10.636], [11.832, 12.073, 9.491], [4.038, 0.218, 10.674], [12.684, 13.86, 3.769], [12.98, 11.009, 12.614], [3.501, 12.32, 14.683], [6.899, 0.856, 12.642], [6.945, 3.081, 10.732], [2.566, 10.399, 10.272], [12.83, 6.8, 13.751], [6.688, 12.218, 2.076], [6.367, 5.747, 12.675], [12.315, 9.12, 6.457], [14.92, 5.475, 4.405], [11.174, 5.212, 5.915], [9.149, 12.791, 12.418], [6.429, 0.177, 7.406], [3.198, 11.212, 4.04], [4.522, 6.495, 10.62], [12.843, 13.771, 12.854], [12.309, 2.683, 12.63], [0.533, 0.157, 13.406], [0.82, 4.313, 15.01], [0.249, 6.937, 8.73], [12.132, 3.929, 1.619], [10.289, 2.778, 10.577], [0.592, 2.787, 9.829], [2.926, 7.725, 8.135], [7.019, 4.033, 5.424], [11.967, 9.176, 9.201]]}}, "run_times": ["melt and quench on a learned NEP in LAMMPS, and an anneal on PET-MAD-S 1.6, 6 runs (97 to 104 atoms): 1,114 to 1,342 s each on 4 vCPUs (AMD EPYC).", "r²SCAN+rVV10 relaxation in VASP, 6 runs (97 to 104 atoms): 844 to 4,255 s each on 16 vCPUs (AMD EPYC, Intel Xeon).", "a step, with no result, 4 runs: 74 to 10,295 s each on 16 vCPUs (AMD EPYC, Intel Xeon).", "r²SCAN+rVV10 elastic constants in VASP, 6 runs (97 to 104 atoms): 1,275 to 2,610 s each on 16 vCPUs (AMD EPYC, Intel Xeon).", "HSE06 levels in VASP, 4 runs (97 to 104 atoms): 174 to 274 s each on 16 vCPUs (AMD EPYC).", "r²SCAN optical spectrum in VASP, 4 runs (97 to 104 atoms): 623 to 959 s each on 16 vCPUs (AMD EPYC, Intel Xeon)."]}